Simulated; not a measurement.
{"step": "CHNH* → CNH* + H*", "face": "Mo₃Si(110)", "about": "Part of a network of reactions for the thermal atomic layer deposition of Mo3Si on itself. The slab was cut from the crystal at rev-vdW-DF2's lattice (a = 4.891 Å), and is 6.7 Å thick, with its lowest 44% of atoms held and Si outermost. In rev-vdW-DF2 it had the lowest surface energy of 15 endings of 5 low-index faces that aren't polar, each in its smallest cell, at chemical potentials midway between those of the film's equilibria with its two neighbouring solids. In rev-vdW-DF2's tests of this slab with Cl, CO and an adatom, a finer k-mesh than the energies' moved an energy of adsorption by up to 0.008 eV (0.5%), a wider cell (where the site was the same) by 0.005 eV (0.3%), and more held layers by 0.05 eV (3.1%), where the percentages are of those energies' mean size.", "method": "Plane-wave PAW DFT in our DFT code. rev-vdW-DF2 made the structures and vibrations, from starts that learned potentials proposed, and r²SCAN+rVV10, optB88-vdW and RPBE are single points on those structures. optB88-vdW is close kin to rev-vdW-DF2, so their agreement shows little, and RPBE has no dispersion, so it binds large fragments too weakly. A star marks what is adsorbed. Each fragment is alone in its cell on a clean face, where a film that grows is crowded and rough. Energies are electronic, with no zero-point energy unless they say so. The slab is Mo48Si24, with its lowest 32 atoms held, in a cell of 1.35 nm² by 22.5 Å, with a dipole correction. Its k-mesh is 2×2 shifted for structures and 3×3 shifted for energies, which are extrapolated from a Gaussian smearing of 0.2 eV. Each energy had a search for lower electronic states. rev-vdW-DF2's also tested for a magnet, and the other methods have spin only where it found one. Wavenumbers are with the slab held still, so by the reduced mass the stretch of a bond to one of its atoms is too low, by up to about half where that atom is much the lighter. Reactants and products are each at their lowest found, and apart, from runs that aren't among those timed here. Atoms count as bonded within 1.22 times the sum of their covalent radii plus 0.1 Å, and hollows of different stacking aren't told apart.", "search": "The learned potential PET-MAD began 18 scans and 40 guesses with the bonds half made, and refined the lowest, which it also tried at 24 other places. Another learned potential climbed from 32 copies of the lowest tops. DFT tried 4 of the lowest paths, and a lower one may exist. Moves between sites and conformers are taken to be faster than the step. One calculator jumped between all these structures, which is the likely cause of any warning on its trajectory's energy.", "known_errors": ["Against 15 barriers of small molecules on Ru, Rh, Ir and NiAl, derived from measurements (three are those of functionals that match molecular beams, one of them RPBE), the mean absolute error was 0.41 eV (46% of the mean size) in rev-vdW-DF2, 0.50 (55%) in r²SCAN+rVV10, 0.35 (39%) in optB88-vdW and 0.16 (18%) in RPBE. On average rev-vdW-DF2 put the 7 from the gas 0.56 eV (77%) too low, the 5 splittings on the surface 0.29 eV (31%) too low and the 3 recombinations 0.28 eV (22%) too high. In rev-vdW-DF2, 29 differences between them of over 0.2 eV (0.87 on average) were 58% off, and 86% had the right sign. So rev-vdW-DF2 missed our pass mark (0.2 eV and 25%, with differences under 50% off and 85% right in sign). RPBE met it. Trends between faces are barely tested. No measured case had a halogen, a precursor or a large ligand, or was on Mo or a silicide.", "A random 162 steps were searched again on PET-MAD alone, about three times as hard and from another seed. In rev-vdW-DF2 its top was over 0.1 eV lower (about 14% of a typical barrier) in 24, and that much higher in 11. Only 10 of the lower ones were converged saddles that lead to the products, and those were at most 0.5 eV lower.", "As a test of the program alone, VASP made r²SCAN+rVV10 single points on the same structures for 1099 steps of smaller fragments without spin. Its barriers differed from our DFT code's by a mean 0.004 eV (0.6% of their mean size), and by at most 0.03."], "outcome": "The top is a saddle that was converged on DFT's forces, with a negative curvature along its mode. DFT relaxations from its two sides gave the structures before and after it. Those could stop at 0.05 eV/Å, so either may be a shelf and no true minimum.", "top_above_the_reactants_eV": {"rev-vdW-DF2": 1.08, "r²SCAN+rVV10": 1.2, "optB88-vdW": 1.09, "RPBE": 1.1, "range": "0.12 eV, 11% of their mean size (0.12 eV without RPBE)"}, "reaction_energy_eV": {"rev-vdW-DF2": 0.73, "r²SCAN+rVV10": 0.77, "optB88-vdW": 0.71, "RPBE": 0.53, "range": "0.24 eV, 35% of their mean size (0.06 eV without RPBE)", "signs": "agree"}, "rates": {"about": "By transition-state theory, at kT/h over the highest in free energy of the top and the two sides, with no tunnelling, diffusion or count of equivalent paths. Where two fragments meet, a constant is per site, and is to be multiplied by both coverages. The adsorbate's atoms vibrate harmonically on a rigid slab, with imaginary modes and those under 50 cm⁻¹ raised to that, which understates the entropy of what is loosely bound.", "°C": [200, 300, 400], "forward": {"rev-vdW-DF2_zero_point_change_to_the_top_eV": -0.15, "rev-vdW-DF2_prefactor_over_the_top_at_300_°C_per_s": "1.4e+13", "log10_rate_constant_per_s": {"rev-vdW-DF2": [3.1, 4.9, 6.2], "r²SCAN+rVV10": [1.9, 3.9, 5.4], "optB88-vdW": [3.0, 4.9, 6.2], "RPBE": [2.9, 4.8, 6.1], "range": [1.2, 1.0, 0.8], "range_without_RPBE": [1.2, 1.0, 0.8]}}, "backward": {"rev-vdW-DF2_zero_point_change_to_the_top_eV": 0.01, "rev-vdW-DF2_prefactor_over_the_top_at_300_°C_per_s": "2.8e+11", "log10_rate_constant_per_s": {"rev-vdW-DF2": [7.6, 8.3, 8.7], "r²SCAN+rVV10": [6.9, 7.6, 8.2], "optB88-vdW": [7.4, 8.0, 8.5], "RPBE": [5.3, 6.4, 7.1], "range": [2.3, 1.9, 1.6], "range_without_RPBE": [0.7, 0.7, 0.5]}}}, "in_rev-vdW-DF2": {"apart": {"CHNH*": "C to 1 Mo and 1 Si; N to 1 Mo and 1 Si", "CNH*": "C to 1 Mo", "H*": "H to 3 Mo"}, "along_the_path": {"before": {"eV_against_the_top_on_the_structures_mesh": -0.41, "parting_C1–H2_Å": 1.15, "bonded": "C to 2 Mo and 1 Si; H to 1 Mo; N to 1 Mo"}, "top": {"eV_against_the_top_on_the_structures_mesh": 0.0, "parting_C1–H2_Å": 1.8, "bonded": "C to 2 Mo and 1 Si; H to 1 Mo; N to 1 Mo"}, "after": {"eV_against_the_top_on_the_structures_mesh": -0.28, "parting_C1–H2_Å": 2.77, "bonded": "C to 2 Mo and 1 Si; H to 1 Mo and 1 Si; N to 1 Mo"}}, "at_the_top": {"bonds_to_the_slab_Å": {"C1–Si(s)": [1.91], "C1–Mo(s)": [2.06, 2.35], "H2–Mo(s)": [1.74], "N3–Mo(s)": [2.18]}, "own_bonds_Å": {"C1–N3": 1.32, "N3–H4": 1.03}, "bader_charge_e": -1.3, "bader_charges_e": {"C1": -0.38, "H2": -0.17, "N3": -1.13, "H4": 0.37}, "work_function_eV": {"clean": 4.7, "with_it": 4.61}, "d_band_centre_of_the_bonded_atoms_when_clean_eV": -0.28, "largest_move_of_a_slab_atom_Å": 0.31, "wavenumbers_cm-1": "449i 242 297 369 417 446 512 714 1098 1335 1749 3341", "structure_Å": "C1 0.00 0.00 0.96; H2 1.32 -1.17 1.32; N3 0.16 1.16 1.59; H4 -0.62 1.49 2.17; Mo(s) 1.01 -1.18 -0.39; Mo(s) 0.29 1.84 -0.48; Si(s) -1.59 -0.54 0.05"}}, "run_times": ["a search for a fragment's poses with the learned potential PET-MAD (76 atoms): 128 s on 16 vCPUs (AMD EPYC).", "a search for a step's saddles with the learned potential PET-MAD (76 atoms): 796 s on 16 vCPUs (Intel Xeon).", "rev-vdW-DF2 search for a saddle and its ends in our DFT code, with the learned potential PET-MAD choosing the steps, 2 runs (76 atoms): 380 to 895 s each on 16 vCPUs (AMD EPYC).", "rev-vdW-DF2 relaxation of a slab in our DFT code (72 atoms): 31 s on 16 vCPUs (AMD EPYC).", "rev-vdW-DF2 single point on a slab in our DFT code, with a search for lower electronic states, 3 runs (72 to 76 atoms): 19 to 776 s each on 16 vCPUs (AMD EPYC, Intel Xeon).", "r²SCAN+rVV10 single point on a slab in our DFT code, with a search for lower electronic states, 2 runs (72 to 76 atoms): 95 to 132 s each on 16 vCPUs (AMD EPYC).", "optB88-vdW single point on a slab in our DFT code, with a search for lower electronic states, 2 runs (72 to 76 atoms): 30 to 46 s each on 16 vCPUs (AMD EPYC).", "RPBE single point on a slab in our DFT code, with a search for lower electronic states, 2 runs (72 to 76 atoms): 39 to 47 s each on 16 vCPUs (AMD EPYC).", "searches for saddles and their ends with a learned potential, and not DFT (76 atoms): 37 s on one shared H100.", "rev-vdW-DF2 force constants of an adsorbate by finite differences in our DFT code (76 atoms): 310 s on 16 vCPUs (AMD EPYC)."]}